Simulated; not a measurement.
{"formula": "PtGeS3", "space_group": "C2/m", "property": "effective masses", "method": {"name": "r²SCAN+rVV10 without spin–orbit coupling or phonons, as the bare bands' conductivity masses, averaged over each edge's carriers at 300 K", "program": "The DFT code and BoltzTraP2 26.3.1", "known_error": "In our tests against HSE06 with spin–orbit coupling, r²SCAN's mean masses were 8% off for the electrons of 12 semiconductors and 13% off for the holes of nine, which were mostly too light."}, "notes": ["A carrier's mass is the harmonic mean over directions.", "The distance to the next band is the least at one k-point, among the states within 0.1 eV of the edge.", "Spin–orbit coupling on its heavy atoms can change the masses markedly.", "Coordinates of k are in the reciprocal axes of the conventional cell.", "The remaining notes are on the crystal's structure and ground state.", "The gap in r²SCAN+rVV10 is typically 20 to 30% too narrow, by our tests."], "values": {"electron_mass_mₑ": 0.39, "electron_masses_by_direction_mₑ": {"along b": 0.3, "at 7° from the normal to the ab plane": 0.39, "at 7° from a": 0.55}, "electron_density_of_states_mass_mₑ": 0.39, "effective_density_of_conduction_states_at_300_K_per_cm3": 6.1e+18, "conduction_bottom_at": "zone-boundary point k = (0, 0, 0.5)", "distance_to_the_next_conduction_band_eV": 0.99, "hole_mass_mₑ": 1.1, "hole_masses_by_direction_mₑ": {"at 14° from the normal to the ab plane": 0.96, "along b": 1.0, "at 14° from a": 1.5}, "hole_density_of_states_mass_mₑ": 1.2, "effective_density_of_valence_states_at_300_K_per_cm3": 3.3e+19, "valence_top_at": "zone-boundary point k = (0, 0, 0.5)", "distance_to_the_next_valence_band_eV": 0.31}, "structure": {"cell": {"a": 14.324, "b": 3.479, "c": 9.167, "beta": 109.06}, "sites": [["Pt", "4i", 0.1182, 0, 0.4786], ["Ge", "4i", 0.4184, 0, 0.1928], ["S", "4i", 0.1265, 0, 0.9674], ["S", "4i", 0.3242, 0, 0.3469], ["S", "4i", 0.4164, 0, 0.6994]], "relaxed_in": "r²SCAN+rVV10", "starting_structure": "a calculated one from the Alexandria database"}, "ground_state": {"method": "r²SCAN+rVV10", "program": "dft", "energy_above_hull_meV_per_atom": 52, "magnetic_order": "none"}, "run_times": {"this_property": ["r²SCAN+rVV10 single point with band energies, 5 runs (10 atoms, 60 k-points): from 7 s (bands at 86 k-points) to 14 s (bands at 320 k-points) on 16 vCPUs (AMD EPYC), summing to 48 s.", "BoltzTraP2, band interpolation and Boltzmann transport (10 atoms, 4 bands, 436 irreducible k-points): 6 s on 4 vCPUs (AMD EPYC).", "Together these used 13 vCPU-minutes."]}}